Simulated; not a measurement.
{"material": "amorphous Al₇₃Nb₂₇ oxide", "family": "amorphous high-κ oxides", "design": {"base": "Al", "second": "Nb", "second_percent": 27, "third": null, "third_percent": 0, "fourth": null, "fourth_percent": 0, "nitrogen": 0}, "nominal_atomic_percent": {"Al": 26.35, "Nb": 9.75, "O": 63.9}, "method": "One cell of this glass, which learned potentials quenched from the melt and DFT then relaxed. One cell's values scatter about the glass's. Springs kept the hot anions from pairing. So fast a quench leaves more disorder than a real glass has, and the composition may really crystallise or unmix. VASP then calculated the cells in r²SCAN+rVV10 at one k-point, without spin. A learned potential proposes how the ions follow a strain or a field, and directions in which it slides are pinned. That can leave one cell's modulus a fifth too high. The moduli are Voigt's averages, an upper bound. Neighbours are counted within 1.32 times the cation's usual distance to its three nearest anions, and their means are over the cations. The mean bond length averages each kind of bond's median. The formation energy is from the elements' crystals and molecules, with no correction. The electrons' responses are plain r²SCAN's. The spectrum is of independent electrons on a finer mesh, with the empty bands raised by HSE06's shift. Tauc's line is fitted where α is 30,000 to 200,000 per cm, and no gap is given where it ends well below the cells' lowest transitions. The index is at 633 nm, from ε∞ in a finite field, with that spectrum's dispersion.", "check_against_measurements": {"summary": "Against measurements on dense films and bulk glasses of oxides and oxynitrides, this method's mean error, and its root-mean-square error in a change, were: density 1% low and 5% (45 cases); Young's modulus 18% low and 21% (29 cases); index 1% high and 3% (34 cases); dielectric constant κ 3% low and 37% (76 cases); Tauc gap 13% low and 23% (31 cases, and 1 with no value). Over amorphous materials of all sorts, they were 1% high and 2% for 50 bond lengths, and 1% high and 13% for 53 coordination numbers. No formation energy or thermal conductivity was compared.", "properties": {"density": {"bar": "met", "least_change_taken_as_resolved": "12%"}, "Young's modulus": {"bar": "missed, with an error in a change of 21% (23% among films), against a bar of 11% and 64% for predicting no change", "least_change_taken_as_resolved": "26%"}, "refractive index": {"bar": "missed, with an error in a change of 4.1% among films, against a bar of 3.5% and 19% for predicting no change", "least_change_taken_as_resolved": "7%"}, "dielectric constant κ": {"bar": "missed, with an error in a change of 37% (45% among films), against a bar of 15% and 90% for predicting no change", "least_change_taken_as_resolved": "57%"}, "Tauc gap": {"bar": "missed, with an error in a change of 23%, against a bar of 9% and 39% for predicting no change", "least_change_taken_as_resolved": "26%"}, "mean bond length": {"bar": "missed, with an error in a change of 2.7% among films, against a bar of 2% and 22% for predicting no change", "least_change_taken_as_resolved": "4%"}, "mean coordination number": {"bar": "missed, with an error in a change of 13% (15% among films), against a bar of 10% and 69% for predicting no change", "least_change_taken_as_resolved": "17%"}}}, "atoms_in_the_cell": {"Al": 27, "Nb": 9, "O": 63}, "density_g_per_cm3": 3.856, "youngs_modulus_gpa": 134.827, "mean_coordination": 5.028, "mean_bond_length_angstrom": 1.872, "formation_energy_ev_per_atom": -3.108, "bulk_modulus_gpa": 94.28, "shear_modulus_gpa": 53.433, "failures": [], "structure_from_the_learned_potential": {"cubic_cell_side_angstrom": 10.357, "positions_angstrom": {"Al": [[8.732, 8.203, 1.338], [8.975, 3.715, 5.028], [9.905, 8.588, 5.785], [3.535, 3.203, 3.932], [2.414, 5.511, 5.314], [7.602, 3.543, 7.657], [9.678, 6.177, 6.97], [5.752, 4.647, 5.174], [8.614, 5.627, 2.398], [9.253, 8.252, 8.66], [1.435, 1.517, 8.892], [1.414, 10.312, 3.933], [1.281, 7.913, 0.082], [9.087, 1.139, 9.009], [0.632, 3.74, 7.083], [3.696, 9.797, 9.164], [3.535, 8.025, 4.39], [2.769, 9.492, 1.568], [6.667, 3.267, 2.978], [0.832, 7.487, 3.19], [4.778, 0.54, 5.293], [2.697, 1.289, 6.5], [0.686, 4.058, 2.98], [7.44, 3.176, 0.41], [7.317, 5.983, 9.572], [7.374, 7.289, 4.788], [10.108, 1.326, 5.853]], "Nb": [[8.115, 0.372, 4.132], [4.201, 6.338, 9.78], [10.099, 0.994, 1.51], [6.874, 0.005, 7.43], [5.943, 7.209, 1.865], [4.071, 2.316, 0.651], [5.034, 7.605, 6.95], [1.625, 4.602, 10.237], [4.261, 3.478, 7.533]], "O": [[4.735, 2.759, 9.152], [1.377, 0.491, 5.68], [8.548, 1.844, 0.205], [9.923, 8.25, 10.277], [6.906, 8.637, 1.319], [8.958, 7.055, 5.551], [0.553, 8.765, 4.372], [4.354, 9.194, 5.681], [2.011, 6.47, 9.749], [3.708, 5.139, 8.201], [6.068, 3.899, 6.864], [8.562, 6.634, 8.411], [8.101, 6.506, 0.76], [6.498, 0.515, 5.591], [2.263, 2.858, 7.308], [6.106, 6.358, 5.671], [0.979, 5.432, 6.457], [5.13, 3.893, 3.6], [5.857, 6.59, 8.563], [3.907, 8.064, 8.449], [7.536, 8.942, 4.15], [3.879, 4.322, 5.62], [3.284, 2.611, 2.234], [7.311, 4.07, 4.512], [2.165, 6.791, 4.078], [10.044, 0.778, 3.84], [4.881, 7.547, 3.34], [5.424, 10.18, 8.502], [7.189, 6.412, 3.217], [9.062, 10.11, 6.05], [3.522, 4.712, 0.385], [9.598, 7.173, 2.55], [7.489, 4.203, 9.313], [3.454, 1.524, 4.607], [0.052, 7.966, 7.369], [7.669, 1.797, 8.015], [2.624, 0.459, 8.14], [7.042, 1.514, 3.157], [6.757, 8.533, 6.811], [1.449, 0.319, 2.071], [8.411, 9.82, 8.661], [0.456, 4.273, 8.828], [9.644, 4.795, 3.709], [4.255, 7.732, 0.751], [7.847, 4.071, 1.861], [3.983, 0.41, 0.551], [5.874, 2.73, 1.165], [10.33, 1.772, 7.77], [0.74, 4.999, 1.435], [2.173, 2.643, 10.078], [1.658, 8.011, 1.768], [0.262, 0.713, 9.987], [2.099, 4.229, 3.957], [8.948, 9.929, 1.984], [0.062, 2.664, 2.144], [3.003, 9.453, 3.428], [5.782, 5.78, 0.469], [4.474, 1.597, 6.738], [0.295, 3.025, 5.488], [2.324, 9.25, 10.152], [3.614, 6.886, 5.926], [8.939, 4.41, 6.805], [8.494, 2.003, 5.347]]}}, "structure_relaxed_by_dft": {"cubic_cell_side_angstrom": 10.347, "positions_angstrom": {"Al": [[8.716, 8.2, 1.339], [8.961, 3.712, 5.025], [9.901, 8.576, 5.776], [3.533, 3.215, 3.923], [2.416, 5.516, 5.314], [7.588, 3.536, 7.653], [9.671, 6.165, 6.966], [5.744, 4.639, 5.172], [8.613, 5.623, 2.391], [9.246, 8.242, 8.649], [1.439, 1.504, 8.895], [1.404, 10.304, 3.911], [1.273, 7.911, 0.077], [9.086, 1.131, 9.002], [0.633, 3.727, 7.076], [3.684, 9.766, 9.139], [3.53, 8.024, 4.393], [2.778, 9.474, 1.558], [6.658, 3.273, 2.97], [0.829, 7.477, 3.181], [4.781, 0.545, 5.279], [2.704, 1.281, 6.485], [0.681, 4.062, 2.992], [7.434, 3.169, 0.412], [7.305, 5.972, 9.566], [7.365, 7.278, 4.785], [10.1, 1.325, 5.839]], "Nb": [[8.104, 0.369, 4.126], [4.194, 6.338, 9.791], [10.086, 0.997, 1.517], [6.865, 0.007, 7.423], [5.937, 7.199, 1.873], [4.067, 2.31, 0.646], [5.036, 7.599, 6.952], [1.61, 4.607, 10.235], [4.248, 3.479, 7.53]], "O": [[4.75, 2.769, 9.149], [1.378, 0.501, 5.657], [8.546, 1.838, 0.207], [9.904, 8.248, 10.268], [6.897, 8.625, 1.302], [8.949, 7.047, 5.55], [0.538, 8.763, 4.353], [4.355, 9.194, 5.675], [2.003, 6.466, 9.741], [3.705, 5.139, 8.199], [6.058, 3.89, 6.856], [8.555, 6.624, 8.405], [8.091, 6.495, 0.758], [6.502, 0.514, 5.582], [2.272, 2.857, 7.29], [6.098, 6.351, 5.671], [0.975, 5.422, 6.454], [5.122, 3.912, 3.581], [5.851, 6.579, 8.565], [3.886, 8.037, 8.448], [7.523, 8.925, 4.15], [3.882, 4.324, 5.611], [3.284, 2.606, 2.233], [7.299, 4.061, 4.509], [2.158, 6.793, 4.079], [10.033, 0.793, 3.819], [4.88, 7.544, 3.354], [5.413, 10.14, 8.492], [7.186, 6.397, 3.215], [9.061, 10.1, 6.033], [3.509, 4.705, 0.39], [9.583, 7.171, 2.55], [7.479, 4.194, 9.308], [3.466, 1.541, 4.605], [0.06, 7.958, 7.361], [7.667, 1.79, 8.009], [2.618, 0.451, 8.12], [7.042, 1.523, 3.147], [6.76, 8.516, 6.809], [1.451, 0.313, 2.048], [8.404, 9.809, 8.639], [0.454, 4.266, 8.817], [9.626, 4.796, 3.715], [4.236, 7.734, 0.768], [7.854, 4.064, 1.859], [3.987, 0.403, 0.544], [5.871, 2.732, 1.17], [10.33, 1.778, 7.766], [0.723, 5.007, 1.446], [2.175, 2.64, 10.065], [1.651, 8.005, 1.761], [0.264, 0.696, 9.979], [2.098, 4.238, 3.958], [8.937, 9.916, 2.0], [0.091, 2.666, 2.14], [3.001, 9.453, 3.424], [5.774, 5.766, 0.482], [4.482, 1.583, 6.738], [0.29, 3.024, 5.476], [2.314, 9.245, 10.132], [3.606, 6.883, 5.93], [8.925, 4.403, 6.801], [8.48, 1.999, 5.341]]}}, "run_times": ["melt and quench on the learned potential PET-MAD-S 1.6, 6 runs (99 to 100 atoms): 2,753 to 6,504 s each on 4 vCPUs (AMD EPYC, Intel Xeon).", "r²SCAN+rVV10 relaxation in VASP, 6 runs (99 to 100 atoms): 222 to 877 s each on 16 vCPUs (AMD EPYC, Intel Xeon).", "r²SCAN response to a field in VASP, 4 runs (99 to 100 atoms): 1,072 to 1,803 s each on 16 vCPUs (AMD EPYC, Intel Xeon).", "r²SCAN+rVV10 force constants in VASP, 4 runs (99 to 100 atoms): 438 to 613 s each on 16 vCPUs (AMD EPYC).", "r²SCAN+rVV10 elastic constants in VASP, 6 runs (99 to 100 atoms): 570 to 1,103 s each on 16 vCPUs (AMD EPYC, Intel Xeon).", "HSE06 levels in VASP, 4 runs (99 to 100 atoms): 142 to 380 s each on 16 vCPUs (AMD EPYC, Intel Xeon).", "r²SCAN optical spectrum in VASP, 4 runs (99 to 100 atoms): 495 to 900 s each on 16 vCPUs (AMD EPYC, Intel Xeon)."]}